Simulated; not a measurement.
{"title": "GeCl₄(g) + H* → GeCl₃* + HCl(g), at a surface Sn atom next to Ge on H-covered Ge(001)-2×1", "sort": "exchange with a surface group", "process": "epitaxy on Ge from the vapour, or its doping, pretreatment or contamination", "equation": "GeCl₄(g) + H* → GeCl₃* + HCl(g)", "surface": "H-covered Ge(001)-2×1: rows of dimers, eight to a cell. Each dangling bond bears H. The site is the two atoms of one dimer (Sn and Ge), which each bear H. The step takes place at the first of those two atoms. In the equation, * marks a group on the surface.", "molecules": ["germanium tetrachloride"], "series": [{"series": "exchange with a surface group, as the reaction changes (crystal: Ge; face: (001)-2×1; cover of the other sites: H; at a surface Sn atom next to Ge)", "what_changes": "the reaction", "here": "GeCl₄(g) + H* → GeCl₃* + HCl(g)"}, {"series": "exchange with a surface group, as the site's atoms change (reaction: GeCl₄(g) + H* → GeCl₃* + HCl(g); crystal: Ge; face: (001)-2×1; cover of the other sites: H)", "what_changes": "the site's atoms", "here": "at a surface Sn atom next to Ge"}], "method": {"slab": "The slab has 7 atomic layers, and was built at the bulk's r²SCAN+rVV10 lattice constants. Its lowest two layers are held, as is the underside's ending of H. The top's reconstruction and cover were chosen, and weren't tested against others. For this record DFT relaxed all but the 64 held atoms of the slab's 160 (SnGe₁₁₁H₄₈), in a periodic cell of 16.00 by 16.00 Å at 90° (2.56 nm²) that is 27.5 Å high.", "dft": "Plane-wave PAW DFT in our DFT code, with a cutoff of 510 eV (around which the plane waves fade out), the single k-point (0.25, 0.25), Gaussian smearing of 0.02 eV and a dipole correction. Each gas is one molecule in a box, at the same cutoff. Structures were converged on r²SCAN+rVV10's own forces, to 0.03 eV/Å unless a doubt says otherwise, by our optimiser, in which a learned potential only chooses the next point. Each energy is then a single point with a search for lower electronic states, magnetic ones included. The values in HSE06-D3(BJ), rev-vdW-DF2, RPBE and ωB97M-V are such single points on r²SCAN+rVV10's structures, and not those methods' own minima or saddles. RPBE has no dispersion term, so can put a state that dispersion binds, as it does a large adsorbed molecule, far too high.", "search": "Paths were searched with the potential PET-MAD (PET-MAD-S 1.6, learned from r²SCAN without spin), with D3(BJ) added. From 1 choice of reacting atoms it relaxed 240 poses with the bonds half made, tried to climb from 48 of them to saddles, and drove the bonds from 78 other starts, and found 0 paths. A path, or another reaction altogether, may exist.", "zero_point_terms": "They are harmonic, from the vibrations of 11 atoms at and around the reacting bonds, with all the others held. Each is for r²SCAN+rVV10's own states, and needn't suit a method whose value is between others."}, "known_errors": ["This sort of step hasn't been checked against measurements. Where 17 of our saddles' energies from the gas were set against experiments, mostly for small molecules on silicon and metals, r²SCAN+rVV10 was off by 0.38 eV on average (70% of their mean size), and too low in 16. On the same structures the error was 0.30 eV (55%) in rev-vdW-DF2, 0.28 eV (51%) in RPBE.", "In 94 random steps of this kind, a second search with two to four times the tries found a path more than 0.1 eV lower, or one with no barrier, in 6, where barriers averaged 1.0 eV. Six slower ones hadn't ended, and neither search can find a mechanism that wasn't among its routes.", "On our structures, mostly of non-metals, VASP's single points repeated 133 of r²SCAN+rVV10's barriers to 0.008 eV on average (1% of their mean size), and 159 reaction energies to 0.012 eV (1%). A finer k-mesh moved such values by under 0.01 eV on average (under 1%), and by 0.17 eV at most.", "Energies are electronic ones, extrapolated to no smearing, with no zero-point, thermal or entropy terms and no spin–orbit coupling. They hold for this slab and coverage, and the slab's size wasn't varied for this case."], "reacting_bonds": {"where_the_product's_search_began": "the two bonds swap partners", "bonds_to_form": ["Ge161–Sn11", "Cl162–H159"], "bonds_to_break": ["Ge161–Cl162", "Sn11–H159"]}, "outcome": "No path for this step was found, so the barrier is unknown. One search ended thus: “The search with the potential found no path.” The product is the lowest that a separate search with the potential found, relaxed by DFT.", "values": [{"quantity": "barrier", "definition": "No path was found.", "eV": null}, {"quantity": "reaction energy", "definition": "The energy of the products apart less that of the reactants apart. It's negative where the step releases energy.", "eV": {"r²SCAN+rVV10": -0.53, "HSE06-D3(BJ)": -0.78, "rev-vdW-DF2": -0.64, "RPBE": -0.17, "ωB97M-V": -0.57}, "agreement": "The slab's 4 methods with dispersion agree on the sign, and span 0.25 eV, or 47% of r²SCAN+rVV10's value. RPBE, without dispersion, has the same sign as r²SCAN+rVV10.", "zero_point_term_to_add_eV": {"r²SCAN+rVV10": -0.02}}], "states": {"about": "All of these are r²SCAN+rVV10's, unless a key names another method. An atom's number is its place in the cell, and a bonded neighbour is any atom within about 1.3 times the sum of the covalent radii, which at a saddle can be a mere contact. Stiff vibrations are the harmonic ones above 1300 cm⁻¹, of the atoms around the reacting bonds alone. Bader's charges are left out where their basins were doubtful, and on a slab with covalent bonds between like atoms, where their signs can mislead. Löwdin's are on another scale, and are too positive by the electrons that their orbitals miss, as their mean shows. A slab's gap and edges are those of the whole thin slab at its k-points, surface states and underside included, so they aren't the material's own. Those points omit Γ, so they can overstate even the slab's gap, and serve only to compare states. Where a molecule has no bound empty level, its LUMO is a state of its box. The dipole is the whole cell's, and is positive where its positive end is on top.", "in_order": [{"state": "the surface before the step", "is": "a minimum", "lengths_Å": {"Sn11–H159": 1.72}, "stiff_vibrations_per_cm": [1851, 2051], "bonded_neighbours_Å": {"Sn11": "H159 1.72, Ge23 2.61, Ge27 2.61, Ge12 2.67", "H159": "Sn11 1.72"}, "loewdin_charges_e": {"Sn11": 0.34, "H159": -0.07, "mean of all atoms": 0.03}, "gap_eV": {"r²SCAN+rVV10": 1.78, "HSE06-D3(BJ)": 2.17}, "band_edges_from_the_vacuum_eV": {"r²SCAN+rVV10": {"highest_filled": -5.12, "lowest_empty": -3.34}, "HSE06-D3(BJ)": {"highest_filled": -5.29, "lowest_empty": -3.12}}, "dipole_e_Å": 0.19}, {"state": "the arriving gas", "is": "a molecule of GeCl₄", "lengths_Å": {"Ge161–Cl162": 2.11}, "bonded_neighbours_Å": {"Ge161": "Cl162 2.11, Cl163 2.11, Cl164 2.11, Cl165 2.11", "Cl162": "Ge161 2.11"}, "loewdin_charges_e": {"Ge161": 1.06, "Cl162": -0.19, "mean of all atoms": 0.06}, "homo_lumo_gap_eV": {"r²SCAN+rVV10": 5.29, "HSE06-D3(BJ)": 6.33}}, {"state": "the surface after the step", "is": "a minimum", "lengths_Å": {"Ge161–Sn11": 2.63}, "stiff_vibrations_per_cm": [2064], "bonded_neighbours_Å": {"Sn11": "Ge27 2.61, Ge23 2.61, Ge161 2.63, Ge12 2.67", "Ge161": "Cl164 2.15, Cl163 2.17, Cl165 2.17, Sn11 2.63"}, "loewdin_charges_e": {"Sn11": 0.24, "Ge161": 0.73, "mean of all atoms": 0.03}, "gap_eV": {"r²SCAN+rVV10": 1.77, "HSE06-D3(BJ)": 2.16}, "band_edges_from_the_vacuum_eV": {"r²SCAN+rVV10": {"highest_filled": -5.45, "lowest_empty": -3.67}, "HSE06-D3(BJ)": {"highest_filled": -5.62, "lowest_empty": -3.46}}, "dipole_e_Å": -0.28}, {"state": "the leaving gas", "is": "a molecule of HCl", "lengths_Å": {"Cl162–H159": 1.28}, "stiff_vibrations_per_cm": [2971], "bonded_neighbours_Å": {"H159": "Cl162 1.28", "Cl162": "H159 1.28"}, "loewdin_charges_e": {"H159": 0.28, "Cl162": -0.19, "mean of all atoms": 0.05}, "homo_lumo_gap_eV": {"r²SCAN+rVV10": 7.77, "HSE06-D3(BJ)": 8.29}}]}, "structures": {"about": "Positions in Å of the reacting groups and the atoms that hold them, with the vacuum along +z. The slab is periodic in its plane, so two bonded atoms may be printed a cell apart. The minima and saddles are r²SCAN+rVV10's.", "the surface before the step": "Sn11 8.73 8.00 15.54; Ge12 11.39 8.00 15.39; Ge23 8.09 5.93 14.08; Ge27 8.09 10.07 14.08; H159 8.12 8.00 17.15", "the surface after the step": "Sn11 8.77 8.00 15.43; Ge12 11.44 8.00 15.38; Ge23 8.08 5.90 14.05; Ge27 8.08 10.10 14.05; Ge161 7.42 8.03 17.69; Cl163 6.12 6.30 17.80; Cl164 8.49 8.09 19.56; Cl165 6.08 9.74 17.72"}, "run_times": ["relaxations with the learned potential PET-MAD and D3(BJ) (160 atoms): 27 s on 8 vCPUs (AMD EPYC).", "search for the step's paths with the learned potential PET-MAD and D3(BJ), 2 runs (165 atoms): 9,566 to 27,272 s each on 16 vCPUs (AMD EPYC).", "search for the lowest product with the learned potential PET-MAD and D3(BJ) (165 atoms): 585 s on 16 vCPUs (AMD EPYC).", "r²SCAN+rVV10 relaxation in our DFT code, with the learned potential PET-MAD choosing the steps, 2 runs (160 to 163 atoms): 201 to 339 s each on 16 vCPUs (Intel Xeon, Intel Xeon 6975P-C).", "r²SCAN+rVV10 single point in our DFT code, with a search for lower electronic states, 2 runs (160 to 163 atoms): 228 to 580 s each on 16 vCPUs (AMD EPYC, Intel Xeon Platinum 8488C).", "r²SCAN+rVV10 relaxation of a molecule in our DFT code, with the learned potential PET-MAD choosing the steps, 2 runs (2 to 5 atoms): 18 to 20 s each on 8 vCPUs (AMD EPYC, Intel Xeon).", "r²SCAN+rVV10 single point of a molecule in our DFT code, with a search for lower electronic states, 2 runs (2 to 5 atoms): 19 to 20 s each on 8 vCPUs (AMD EPYC, Intel Xeon).", "rev-vdW-DF2 single point of a molecule in our DFT code, with a search for lower electronic states, 2 runs (2 to 5 atoms): 9 to 14 s each on 8 vCPUs (AMD EPYC).", "RPBE single point of a molecule in our DFT code, with a search for lower electronic states, 2 runs (2 to 5 atoms): 8 to 12 s each on 8 vCPUs (AMD EPYC, Intel Xeon).", "HSE06-D3(BJ) single point of a molecule in our DFT code, with a search for lower electronic states, 2 runs (2 to 5 atoms): 8 to 18 s each on 8 vCPUs (AMD EPYC).", "ωB97M-V single point of a molecule in our DFT code, with a search for lower electronic states, 2 runs (2 to 5 atoms): 50 to 93 s each on 8 vCPUs (Intel Xeon).", "rev-vdW-DF2 single point in our DFT code, with a search for lower electronic states, 2 runs (160 to 163 atoms): 245 to 268 s each on 16 vCPUs (AMD EPYC, Intel Xeon).", "RPBE single point in our DFT code, with a search for lower electronic states, 2 runs (160 to 163 atoms): 249 to 399 s each on 16 vCPUs (Intel Xeon, Intel Xeon Platinum 8488C).", "a run of our DFT code that needed more memory, 2 runs (160 atoms): 667 to 1,033 s each on 16 vCPUs (AMD EPYC, Intel Xeon).", "HSE06-D3(BJ) single point in our DFT code, with a search for lower electronic states (160 atoms): 2,155 s on 32 vCPUs (Intel Xeon).", "ωB97M-V single point in our DFT code, with a search for lower electronic states (160 atoms): 3,157 s on 32 vCPUs (AMD EPYC).", "HSE06-D3(BJ) single point in our DFT code, with a search for lower electronic states (163 atoms): 44 s on one H100.", "ωB97M-V single point in our DFT code, with a search for lower electronic states (163 atoms): 128 s on one H100.", "r²SCAN+rVV10 force constants by finite differences in our DFT code, 2 runs (160 to 163 atoms): 1,401 to 2,284 s each on 16 vCPUs (Intel Xeon).", "r²SCAN+rVV10 force constants by finite differences in our DFT code, 2 runs (2 to 5 atoms): 42 to 67 s each on 8 vCPUs (AMD EPYC, Intel Xeon)."]}